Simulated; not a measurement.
{"formula": "La2Mo2O7", "space_group": "Pnnm", "property": "band gap", "method": {"name": "HSE06, without phonons or spin–orbit coupling", "program": "dft", "known_error": "In our one test on a magnet of a 4d or 5d metal HSE06's gap was about 2 eV wider than the measured one, and in 44 magnetic insulators of 3d metals it missed by 0.7 eV on average."}, "notes": ["Whether the gap is direct is judged in the zone of the magnetic cell, which is twice as large as the crystal's primitive cell and folds its bands.", "An atomic sphere holds only a third to three quarters of a 4d or 5d ion's spin.", "The remaining notes are on the crystal's structure and ground state.", "A real form can lie above another if it is made at high pressure or temperature. DFT can also misrank two forms, as r²SCAN puts rutile above anatase, and hcp Co above bcc.", "The gap in r²SCAN+U may be too narrow, but a U on Mo or W can also open a gap in a crystal that is really a metal.", "r²SCAN+U can choose the wrong magnetic order, or give one to a crystal that really has none."], "caution": "Some of these results are doubtful; see the notes after them.", "values": {"band_gap_eV": 1.1, "gap_type": "indirect", "least_direct_gap_eV": 1.13, "sizes_of_the_largest_moments_within_atomic_spheres_μB": {"Mo": 0.68}}, "structure": {"cell": {"a": 6.041, "b": 12.413, "c": 3.929}, "sites": [["La", "4g", 0.3974, 0.3445, 0], ["Mo", "4g", 0.3111, 0.0534, 0], ["O", "2a", 0, 0, 0], ["O", "4g", 0.1461, 0.201, 0], ["O", "4g", 0.2295, 0.5437, 0], ["O", "4g", 0.3882, 0.8839, 0]], "relaxed_in": "r²SCAN+U (U = 2.7 eV on Mo)", "starting_structure": "a measured one from the Crystallography Open Database"}, "ground_state": {"method": "r²SCAN+U", "program": "dft", "energy_above_hull_meV_per_atom": 67, "band_gap_eV": 1.2, "magnetic_order": "antiferromagnetic"}, "notes_on_the_results": {"notes": ["HSE06 can hold up moments and open a false gap in a compound of a 4d or 5d metal that is really a metal, as many ruthenates and molybdates are.", "The remaining notes are on the crystal's structure and ground state.", "The crystal lies 67 meV per atom above another structure of this formula, one built by analogy with a form of Sm₂Mo₂O₇, in space group I4_1/a.", "A U works against bonds between atoms of Mo or W, and favours moments in their place: in our tests with r²SCAN, it removed the pairs of MoO₂'s measured structure, and took the real La₂Mo₂O₇ from 9 to 67 meV per atom above the hull. This crystal has such bonds, so its energy above the hull is probably too high. Here such atoms have moments and lie near enough to bond, so those moments, the structure and any gap may be false."]}, "run_times": {"this_property": ["HSE06 single point with band energies, 2 runs (44 atoms, 18 k-points, bands at 4 k-points, spin-polarised): 21 to 24 min each on 32 vCPUs (AMD EPYC).", "PBEsol+U single point, 2 runs (44 atoms, 4 k-points, spin-polarised): 41 to 52 s each on 4 vCPUs (AMD EPYC).", "PBEsol+U search for the lowest filling of the orbitals (44 atoms, 4 k-points, spin-polarised, light settings): 7.0 min on 4 vCPUs (AMD EPYC).", "Together these used 24 vCPU-hours."]}}